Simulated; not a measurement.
{"formula": "MgIn2Se4", "space_group": "P-42m", "property": "spin–orbit splittings at the band edges", "method": {"name": "r²SCAN with spin–orbit coupling", "program": "dft", "known_error": "In our tests on 11 semiconductors with no atom heavier than tellurium, r²SCAN's split-off energies were typically 5% under the measured ones (in Carrier and Wei, arXiv:cond-mat/0403409), while its gaps are usually too narrow, and its spin splittings have had only one test against measurement (Sakano et al., arXiv:1205.3005)."}, "notes": ["The bands, and so the gap, were made self-consistent with spin–orbit coupling, with no atom moved.", "The remaining notes are on the crystal's structure and ground state.", "The gap in r²SCAN+rVV10 is typically 20 to 30% too narrow, by our tests."], "caution": "The crystal's structure or ground state is in some doubt; see the notes after the results.", "structure": {"cell": {"a": 5.782, "c": 5.879}, "sites": [["Mg", "1a", 0, 0, 0], ["In", "2f", 0.5, 0, 0.5], ["Se", "4n", 0.2686, 0.2686, 0.2279]], "relaxed_in": "r²SCAN+rVV10", "starting_structure": "a calculated one from the Alexandria database"}, "values": {"r²SCAN_gap_without_the_coupling_eV": 1.63, "r²SCAN_gap_with_the_coupling_eV": 1.52, "valence_top_at": "Γ", "conduction_bottom_at": "Γ", "valence_split_off_energy_eV": 0.35, "valence_spin_splitting_meV": 0, "valence_spin_splitting_coefficient_α_eV_Å": 0.07, "conduction_spin_splitting_meV": 0, "conduction_spin_splitting_coefficient_α_eV_Å": 0.07}, "ground_state": {"method": "r²SCAN+rVV10", "program": "dft", "energy_above_hull_meV_per_atom": 13, "magnetic_order": "none"}, "notes_on_the_results": {"notes": ["Without the coupling, the valence edge at Γ has three levels within 201 meV. With it, the second pair of levels there lies 102 meV lower than the first, and the third 441 meV lower. That fits one threefold level which the crystal field has split, with a split-off energy of 346 meV, though the levels' orbitals weren't examined.", "Without the coupling, the conduction edge isn't a threefold level that lies clear of the other bands, so it gets no split-off energy.", "Spins at the valence edge: the band's two branches lie within 1 meV of each other. Near Γ they part by 2αk, with a linear coefficient α of 0.07 eV Å across [0 0 1] and next to nothing along it. The two branches carry next to no spin.", "Spins at the conduction edge: the band's two branches lie within 1 meV of each other. Near Γ they part by 2αk, with a linear coefficient α of 0.07 eV Å across [0 0 1] and next to nothing along it. The spins turn the opposite way to k as k goes round the point, in Dresselhaus's pattern. Their component along any one axis makes up at most 50% of their squared length, with each direction of k weighted by its splitting squared. Rashba's pattern makes up 0% of the spins' squared length, with the same weights.", "The remaining notes are on the crystal's structure and ground state.", "The crystal lies 13 meV per atom above another structure of this formula, one from the Materials Project in space group P-1."]}, "run_times": {"this_property": ["r²SCAN single point, 2 runs (7 atoms): 7 s (48 k-points) and 11 s (200 k-points) on 4 vCPUs (AMD EPYC).", "r²SCAN single point with band energies, 4 runs (7 atoms, 48 k-points): from 7 s (bands at 10 k-points) to 12 s (bands at 54 k-points) on 4 vCPUs (AMD EPYC), summing to 33 s.", "r²SCAN+SOC single point with band energies (7 atoms, 48 k-points, with a search for the band edges over many further k-points): 20 s on 16 vCPUs (AMD EPYC).", "Together these used 8.7 vCPU-minutes."]}}